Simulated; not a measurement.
{"formula": "Ti6FeP2", "space_group": "P-62m", "property": "relaxed structure and formation energy", "method": {"name": "r²SCAN", "program": "dft", "known_error": "On magnetic metals in our tests, it missed measured formation enthalpies by 0.08 eV per atom and volumes by 2% on average. Its competing phases and elements may have used any of our builds. Put on one zero, their energies agreed within 0.13 meV per atom in nine of ten, but about one magnetic run in fifty ended in another state."}, "notes": ["A learned potential took the relaxation's first steps, and DFT finished it. No distortion of lower symmetry was looked for, except any that an order of spins or orbitals brings, so the crystal may be unstable against one.", "The hull is built from a list of measured and predicted phases of these elements, in the same method. Most of those were relaxed by a learned potential and then loosely by DFT, which in a few left the potential's cell as it was.", "In our tests the cohesive energies of 22 transition metals missed by 0.4 eV per atom on average, and a compound carries its elements' errors in proportion.", "The states at the Fermi level are averaged over about 0.1 eV.", "A label such as Ti1 counts that element's sites, in the structure's order.", "The formation energy is relative to ω-Ti (lower in r²SCAN than its usual form), ferromagnetic bcc Fe and black P (measured enthalpies usually start from red P or else from white P, which lies higher).", "Our list of phases has no other structure of this formula, so none was compared.", "r²SCAN puts the magnetic metals Cr, Fe and Co too low in energy beside many of their compounds, so one that has been made can seem unstable, most of all where that element is among its competing phases. In our tests, the formation energies of CoSb, Co₂P, Zr₂Co, HfCo₂, FeGe, FeSi and Cr₃Si lay about 0.1 to 0.2 eV per atom above measured ones, but those of Pt's alloys with Cr or Fe (CrPt₃, FePt, FePt₃ and Fe₃Pt) lay about as far below.", "r²SCAN can give a metal moments that are too large, or that the real one lacks, and can choose the wrong order."], "caution": "Some of these results are doubtful; see the notes after them.", "structure": {"cell": {"a": 6.826, "c": 3.277}, "sites": [["Ti", "3f", 0.4147, 0, 0], ["Ti", "3g", 0.7467, 0, 0.5], ["Fe", "1a", 0, 0, 0], ["P", "2d", "1/3", "2/3", 0.5]], "relaxed_in": "r²SCAN", "before_relaxation": {"source": "a calculated one from the Alexandria database", "space_group": "P-62m", "cell": {"a": 6.856, "c": 3.261}, "sites": [["Ti", "3f", 0.4148, 0, 0], ["Ti", "3g", 0.7451, 0, 0.5], ["Fe", "1a", 0, 0, 0], ["P", "2d", "1/3", "2/3", 0.5]]}}, "values": {"formation_energy_eV_per_atom": -0.767, "energy_above_hull_meV_per_atom": 84, "cohesive_energy_eV_per_atom": 5.16, "band_gap_eV": 0.0, "states_at_fermi_level_per_eV_per_atom": 0.66, "unenhanced_sommerfeld_coefficient_mJ_per_K2_per_mol_of_atoms": 1.55, "density_g_per_cm3": 5.09, "volume_Å3_per_atom": 14.69, "magnetic_order": "antiferromagnetic", "kind_of_order_is_decided_in_this_method": false, "net_moment_μB_per_formula_unit": 0.0, "dimensions_of_bonding": 3, "is_polar": false, "nearest_neighbours_Å": {"Ti–Fe": 2.38, "Ti–P": 2.59}, "neighbours": {"Ti1": "4 P at 2.63 Å, 8 Ti (2 at 2.80, 4 at 2.97 and 2 at 3.28 Å) and 1 Fe at 2.83 Å", "Ti2": "2 Fe at 2.38 Å, 2 P at 2.59 Å and 10 Ti at 2.80 to 3.28 Å", "Fe": "9 Ti (6 at 2.38 and 3 at 2.83 Å)", "P": "9 Ti (3 at 2.59 and 6 at 2.63 Å)"}, "shortest_distances_of_other_pairs_Å": {"Fe–Fe": 3.28}, "lowest_mixture_of_other_formulas": [{"formula": "Ti3P", "space_group": "P4_2/n", "share_of_atoms": 0.444, "formation_energy_eV_per_atom": -0.927, "structure_is_from": "the Materials Project"}, {"formula": "Ti2P", "space_group": "Pnma", "share_of_atoms": 0.333, "formation_energy_eV_per_atom": -1.165, "structure_is_from": "OQMD"}, {"formula": "TiFe", "space_group": "Pm-3m", "share_of_atoms": 0.222, "formation_energy_eV_per_atom": -0.228, "structure_is_from": "the Materials Project"}], "energy_above_that_mixture_meV_per_atom": 84}, "notes_on_the_results": {"notes": ["Through its 4 P, Ti1 shares edges with 8 Ti, and corners with 16 Ti (Ti–P–Ti 69 to 141°). Through its 2 P, Ti2 shares edges with 2 Ti, and corners with 12 Ti (Ti–P–Ti 69 to 141°). That count leaves out Fe.", "The magnetic order is undecided, since the lowest states are too close to rank with confidence."]}, "run_times": {"relaxation_and_ground_state": ["The learned potential PET-OMat, first guess at the structure, which DFT may not use (9 atoms): 7 s on 4 vCPUs (AMD EPYC).", "r²SCAN single point, 9 runs (9 atoms): from 14 s (432 k-points, light settings) to 2.0 min (1,024 k-points, spin-polarised) on 4 vCPUs (Intel Xeon), summing to 8.8 min.", "r²SCAN single point, 12 runs (spin-polarised): from 12 s (18 atoms, 6×6×6 k-mesh, light settings) to 1.9 min (36 atoms, 144 k-points, light settings) on 16 vCPUs (AMD EPYC), summing to 8.0 min.", "r²SCAN relaxation, 7 runs (spin-polarised): from 14 s (9 atoms, 396 k-points, 5 steps) to 88 s (18 atoms, 512 k-points, 4 steps) on 16 vCPUs (AMD EPYC), summing to 5.2 min.", "r²SCAN single point with band energies (18 atoms, 512 k-points, bands at 153 k-points, spin-polarised): 2.3 min on 16 vCPUs (AMD EPYC).", "Together these used 4.7 vCPU-hours."]}}